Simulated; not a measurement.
{"formula": "TiNb2O7", "space_group": "Cm", "property": "elastic stiffness", "method": {"name": "r²SCAN, from the stresses under small strains with the atoms relaxed, at 0 K", "program": "dft", "known_error": "In our tests of r²SCAN on semiconductors and insulators without moments, the bulk modulus was typically 6% from the measured one (167 crystals), and the shear modulus 4%, mostly too high (57)."}, "notes": ["The remaining notes are on the crystal's structure and ground state.", "The gap in r²SCAN is typically 20 to 30% too narrow, by our tests."], "caution": "Some of these results are doubtful; see the notes after them.", "values": {"bulk_modulus_GPa": null, "shear_modulus_GPa": null, "young_modulus_GPa": null, "poisson_ratio": null, "elastically_stable": null, "elastic_constants_GPa": null, "density_g_per_cm3": 4.28}, "measured": ["Measured on TiNb2O7 (monoclinic, C2/m): density 4.34 g/cm³."], "structure": {"cell": {"a": 20.539, "b": 3.77, "c": 12.015, "beta": 120.13}, "sites": [["Ti", "2a", 0, 0, 0], ["Ti", "2a", 0.0789, 0, 0.6451], ["Ti", "2a", 0.2908, 0, 0.3643], ["Nb", "2a", 0.11, 0, 0.3649], ["Nb", "2a", 0.1818, 0, 0.0055], ["Nb", "2a", 0.7069, 0, 0.6413], ["Nb", "2a", 0.8213, 0, 0.0083], ["Nb", "2a", 0.892, 0, 0.6343], ["Nb", "2a", 0.9248, 0, 0.3746], ["O", "2a", 0.0259, 0, 0.4222], ["O", "2a", 0.048, 0, 0.1972], ["O", "2a", 0.0995, 0, 0.0188], ["O", "2a", 0.1261, 0, 0.815], ["O", "2a", 0.1736, 0, 0.6023], ["O", "2a", 0.2067, 0, 0.3805], ["O", "2a", 0.2504, 0, 0.1974], ["O", "2a", 0.2936, 0, 1.003], ["O", "2a", 0.3708, 0, 0.5817], ["O", "2a", 0.4037, 0, 0.3845], ["O", "2a", 0.4991, 0, -0.0004], ["O", "2a", 0.598, 0, 0.6291], ["O", "2a", 0.6261, 0, 0.4234], ["O", "2a", 0.7103, 0, 0.0074], ["O", "2a", 0.7526, 0, 0.8136], ["O", "2a", 0.7898, 0, 0.6196], ["O", "2a", 0.8264, 0, 0.4044], ["O", "2a", 0.8776, 0, 0.1976], ["O", "2a", 0.9014, 0, 0.9899], ["O", "2a", 0.9494, 0, 0.8037], ["O", "2a", 0.9754, 0, 0.5872]], "relaxed_in": "r²SCAN", "starting_structure": "a calculated one from the Materials Project"}, "ground_state": {"method": "r²SCAN", "program": "dft", "energy_above_hull_meV_per_atom": 24, "magnetic_order": "none"}, "notes_on_the_results": {"notes": ["A strain of about 1% moves atoms by up to 0.20 Å, and that cell ends about 3 meV per atom below the relaxed crystal. So the crystal is unstable, or only a small barrier keeps it from a lower structure, and there are no reliable elastic constants. Atoms of the site Ti1, counting that element's sites in the structure's order, move furthest, one of them roughly along b, under the strain ε₂ = +1%, ε₄ = −1.5% (x along a and y in the plane of a and b).", "A linear fit to the stresses all the same gives, in GPa, C₁₁ = 314, C₁₂ = 122, C₁₃ = 67.6, C₂₂ = 315, C₂₃ = 95.7, C₃₃ = 317, C₄₄ = 49.7, C₅₅ = 48.2, C₆₆ = 46.5, C₁₅ = 2.8, C₂₅ = 2.9, C₃₅ = 11.1, C₄₆ = −1.6 (atoms relaxed under strains of about 1%, x along a and y in the plane of a and b). Hill's mean of those gives a bulk modulus of 168 GPa and a shear modulus of 67.2 GPa. These numbers may be far off, and don't count as results.", "That fit includes the lower structure's stress, so its numbers aren't this crystal's.", "The remaining notes are on the crystal's structure and ground state.", "Another structure of this formula, one from the Materials Project in space group P1, lies 19 meV per atom below the crystal."]}, "run_times": {"this_property": ["r²SCAN relaxation in a fixed cell for the elastic constants, 8 runs (30 atoms, 48 k-points): from 46 s (8 steps) to 91 s (10 steps) on 16 vCPUs (AMD EPYC), summing to 9.2 min."]}}